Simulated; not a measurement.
{"formula": "NaBS2", "space_group": "R-3c", "property": "Bader charges", "method": {"name": "r²SCAN, with Bader's analysis of the density", "program": "our DFT code", "known_error": "In our tests on over 100 crystals, our DFT code's and VASP's mean charges of an element differed by 0.01 e in the median, and by about 0.3 e at most, in perchlorates, where our DFT code's match a calculation with all the electrons."}, "notes": ["A Bader charge is not an oxidation state: in a salt it's usually smaller, and in an alloy it also counts how the atoms share the space.", "Our own script averages the atoms' charges, and gives any maximum of the density on a bond between two like atoms of a non-metal or metalloid to those atoms.", "The remaining notes are on the crystal's structure and ground state.", "The gap in r²SCAN is typically 20 to 30% too narrow, by our tests."], "values": {"mean_charges_e": {"Na": 0.88, "B": 1.78, "S": -1.33}, "mean_basin_volumes_Å3": {"Na": 10.3, "B": 4.2, "S": 33.7}}, "structure": {"cell": {"a": 15.09, "c": 7.475}, "sites": [["Na", "18e", 0.4624, 0, 0.25], ["B", "18e", 0.1182, 0, 0.25], ["S", "18e", 0.2354, 0, 0.25], ["S", "18e", 0.8764, 0, 0.25]], "relaxed_in": "r²SCAN", "starting_structure": "a measured one from the Crystallography Open Database"}, "ground_state": {"method": "r²SCAN", "program": "our DFT code", "energy_above_hull_meV_per_atom": 3, "magnetic_order": "none"}, "run_times": {"this_property": ["Our DFT code, r²SCAN single point with Bader charges (24 atoms, 80 k-points): 29 s on 4 vCPUs (AMD EPYC)."]}}